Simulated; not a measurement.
{"formula": "KTmSnCl6", "space_group": "P312", "property": "electric field gradients and quadrupole couplings", "method": {"name": "r²SCAN+rVV10", "program": "our DFT code", "known_error": "In our tests on 74 crystals, 83 quadrupole couplings of various elements lay typically 10% from the measured ones, and within 25% four times in five, though small ones can be far off."}, "notes": ["The gradients are for atoms at rest. Vzz is the tensor's principal value of largest size. A coupling is the size of eQVzz/h, for the isotope's tabulated quadrupole moment Q (Stone, IAEA, INDC(NDS)-0833, 2021).", "Spin–orbit coupling is left out, which can move the gradients at and beside Sn. In our tests it moved some heavy elements' by next to nothing, and Bi's in Bi₂Se₃ by over half.", "Any hyperfine field from the 4f moments of Tm is left out.", "The remaining notes are on the crystal's structure and ground state.", "Tm is calculated as trivalent, with its 4f electrons held in the core, so their moment and levels are left out. Its PAW file is pslibrary's, regenerated with an added f projector that was set by agreement with VASP.", "Tm's empty 4f level may really lie below the conduction band, and narrow the gap.", "The gap in r²SCAN+rVV10 is usually too narrow, unless a real 4f level lies inside it.", "The ground state's values with spin–orbit coupling are our DFT code's without it, plus the changes that VASP finds in r²SCAN, since our DFT code can't add it with our PAW files that hold 4f electrons in the core."], "values": {"sites": {"K": {"Vzz_1e21_V_per_m2": 0.23, "asymmetry": 0.0, "isotope": "39K", "quadrupole_coupling_size_MHz": 0.34, "highest_NQR_line_MHz": 0.17}, "Tm": {"Vzz_1e21_V_per_m2": null}, "Sn": {"Vzz_1e21_V_per_m2": 2.03, "asymmetry": 0.0}, "Cl": {"Vzz_1e21_V_per_m2": -5.03, "asymmetry": 0.57, "Vzz_axis": "at 86° to its shortest bond (to Tm)", "isotope": "35Cl", "quadrupole_coupling_size_MHz": 9.93, "highest_NQR_line_MHz": 5.23}}}, "structure": {"cell": {"a": 7.118, "c": 6.337}, "sites": [["K", "1a", 0, 0, 0], ["Tm", "1d", "1/3", "2/3", 0.5], ["Sn", "1f", "2/3", "1/3", 0.5], ["Cl", "6l", 0.0248, 0.3771, 0.2655]], "relaxed_in": "r²SCAN+rVV10", "starting_structure": "a calculated one from the Alexandria database"}, "ground_state": {"method": "r²SCAN+rVV10", "program": "our DFT code", "energy_above_hull_meV_per_atom": 35, "magnetic_order_without_4f_moments": "none"}, "notes_on_the_results": {"notes": ["In 10²¹ V/m², Vzz comes out as +1.32 (asymmetry 0.00) at Tm. That isn't given as a value, since the 4f electrons are frozen as a round shell, which leaves out their own gradient.", "By Löwdin's projections, Cl's p orbital along the axis of Vzz holds 1.90 electrons, and the two across it 1.80 each on average. These counts move charge from anions to cations, so they compare only between sites with like neighbours, and to about 0.03 electron. In our tests an imbalance of under 0.2 electron followed the gradient poorly."]}, "run_times": {"this_property": ["Our DFT code, r²SCAN+rVV10 single point with electric field gradients (9 atoms, 150 k-points): 36 s on 4 vCPUs (Intel Xeon).", "Our DFT code, r²SCAN+rVV10 single point (9 atoms, 150 k-points): 31 s on 4 vCPUs (Intel Xeon).", "Together these used 4.5 vCPU-minutes."]}}